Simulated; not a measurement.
{"formula": "YbSi3", "space_group": "I4/mmm", "property": "Bader charges", "method": {"name": "r²SCAN, with Bader's analysis of the density", "program": "our DFT code", "known_error": "In our tests on over 100 crystals, our DFT code's and VASP's mean charges of an element differed by 0.01 e in the median, and by about 0.3 e at most, in perchlorates, where our DFT code's match a calculation with all the electrons."}, "notes": ["A Bader charge is not an oxidation state: in a salt it's usually smaller, and in an alloy it also counts how the atoms share the space.", "Our own script averages the atoms' charges, and gives any maximum of the density on a bond between two like atoms of a non-metal or metalloid to those atoms.", "Electrons between the atoms, as in an electride, count as an atom's unless the density has a maximum there.", "The values leave out spin–orbit coupling.", "The remaining notes are on the crystal's structure and ground state.", "r²SCAN binds trivalent Yb too weakly, by about 0.6 eV for each Yb atom beyond its usual error, and divalent YbCl₂ by 0.4, in our tests against measurement. It also puts Yb's filled 4f levels too high, which narrows the gap of a compound of divalent Yb or closes it."], "values": {"mean_charges_e": {"Yb": 1.33, "Si": -0.44}, "mean_basin_volumes_Å3": {"Yb": 14.8, "Si": 17.8}}, "structure": {"cell": {"a": 7.143, "c": 10.67}, "sites": [["Yb", "4d", 0, 0.5, 0.25], ["Yb", "4e", 0, 0, 0.1708], ["Si", "8i", 0.3283, 0, 0], ["Si", "16m", 0.1863, 0.1863, 0.3864]], "relaxed_in": "r²SCAN", "starting_structure": "a measured one from the Crystallography Open Database"}, "ground_state": {"method": "r²SCAN", "program": "our DFT code", "energy_above_hull_meV_per_atom": 111, "magnetic_order": "none"}, "notes_on_the_results": {"notes": ["The remaining notes are on the crystal's structure and ground state.", "Spin–orbit coupling takes the ground state's density of states at the Fermi level from 0.56 to 0.67 per eV per atom."]}, "run_times": {"this_property": ["Our DFT code, r²SCAN single point with Bader charges (16 atoms, 7×7×7 k-mesh): 62 s on 4 vCPUs (AMD EPYC)."]}}